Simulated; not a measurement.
{"formula": "Ag5Br5Cl2", "space_group": "P-1", "property": "Bader charges", "method": {"name": "r²SCAN+rVV10, with Bader's analysis of the density", "program": "our DFT code", "known_error": "In our tests on over 100 crystals, our DFT code's and VASP's mean charges of an element differed by 0.01 e in the median, and by about 0.3 e at most, in perchlorates, where our DFT code's match a calculation with all the electrons."}, "notes": ["Sites are numbered by element in the order of the structure's list, and are given only where an element's atoms differ by 0.05 e or more.", "A Bader charge is not an oxidation state: in a salt it's usually smaller, and in an alloy it also counts how the atoms share the space.", "Our own script averages the atoms' charges, and gives any maximum of the density on a bond between two like atoms of a non-metal or metalloid to those atoms.", "Electrons between the atoms, as in an electride, count as an atom's unless the density has a maximum there.", "The remaining notes are on the crystal's structure and ground state.", "Without a U, r²SCAN+rVV10 can turn an insulating oxide or halide with moments into a metal.", "r²SCAN+rVV10 can give a metal moments that are too large, or that the real one lacks, and can choose the wrong order."], "caution": "The crystal's structure or ground state is in some doubt; see the notes after the results.", "structure": {"cell": {"a": 3.827, "b": 6.75, "c": 12.22, "alpha": 78.82, "beta": 88.1, "gamma": 71.23}, "sites": [["Ag", "1a", 0, 0, 0], ["Ag", "2i", 0.0321, 0.4003, 0.254], ["Ag", "2i", 0.3619, 0.7983, 0.4138], ["Br", "1g", 0, 0.5, 0.5], ["Br", "2i", 0.2898, 0.898, 0.6453], ["Br", "2i", 0.3441, 0.2309, 0.065], ["Cl", "2i", 0.6235, 0.3272, 0.7825]], "relaxed_in": "r²SCAN+rVV10", "starting_structure": "a calculated one from the Alexandria database"}, "values": {"mean_charges_e": {"Ag": 0.63, "Br": -0.4, "Cl": -0.57}, "charges_of_unlike_sites_e": {"Ag1": 0.67, "Ag2": 0.63, "Ag3": 0.6, "Br1": -0.44, "Br2": -0.43, "Br3": -0.35}, "mean_basin_volumes_Å3": {"Ag": 18.9, "Br": 29.1, "Cl": 26.6}}, "ground_state": {"method": "r²SCAN+rVV10", "program": "our DFT code", "energy_above_hull_meV_per_atom": 25, "magnetic_order": "ferromagnetic", "kind_of_order_is_decided_in_this_method": false}, "notes_on_the_results": {"notes": ["The remaining notes are on the crystal's structure and ground state.", "The crystal's relaxation moved far from the starting structure.", "The magnetic order is undecided, since the lowest states are too close to rank with confidence."]}, "run_times": {"this_property": ["Our DFT code, r²SCAN+rVV10 single point with Bader charges (12 atoms, 384 k-points, spin-polarised): 2.5 min on 16 vCPUs (Intel Xeon)."]}}